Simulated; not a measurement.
{"what": "The least recoil energy that knocks Si off a surface, as in sputtering and in the ion step of plasma atomic layer etching", "surface": "a rearranged form of amorphous SiO₂ with OH, then modified (added HCl: 2 in the cell, or 1.4 per nm²)", "kick": "It's given to the Si atom, and not to the ligands that hang on it, along the outward normal.", "series": "Other records change the material, its ending, the modifier, its coverage, the kicked atoms or the angle.", "method": "Born–Oppenheimer molecular dynamics in plane-wave PAW DFT, with r²SCAN in VASP, a cutoff of 400 eV and no dipole correction. It has Γ alone, Gaussian smearing of 0.08 eV, whose free energy it follows, and the PAW files Cl, H, O and Si.", "search": "The kicked atoms are given one common velocity, and the rest start still, at 0 K. Velocity Verlet moves them on VASP's forces, with no thermostat and a time step that keeps each move under about 0.1 Å. As bonds stretch, the electrons are solved again from spin-polarised starts, and a lower state is taken. A trial near the threshold then goes back to about where that state became the lower. The energy that it still gains is added to the outward motion of the kicked atoms and their ligands. A trial ends once the leading atom has turned back, or has come clear, with whatever it carries, by 2.5 Å more than the covalent radii's sum and at least 4 Å, or by 0.8 Å less once it's over the whole slab and pulled by under 0.2 eV/Å. One that does neither in 1.6 ps or 700 steps, or that nears the slab's next image, counts as not leaving. One that is clear counts as leaving if it has energy to spare. That is its kinetic energy along the normal, less the binding that remains and the numerical drift of the total energy, of which a hot molecule, or one with atoms that weren't kicked, is charged only its rise's share. The binding comes from the slab and the fragment calculated apart, each neutral and as it stands. Kicks are tried until one that takes it off and one that doesn't lie within 6%. That assumes that a stronger kick never does less, which can fail where the atom runs into others or can take them with it. Where that seemed likely, a weaker kick was tried too.", "limits": "This is one site and one direction, and counts only the first flight. What leaves is taken to be neutral, and the electrons stay in their lowest state that was found. Their total spin is free to change, which a real flight may be too quick for, and would then cost more. There are no vibrations, which would spread the threshold, and no spin–orbit coupling, which would lower it for a heavy open-shell atom. It isn't the ion energy at which sputtering begins, since an ion passes on only part of its energy, and that has to be turned outwards.", "check_against_measurements": "Three thresholds in r²SCAN were checked against electron-beam damage. A threshold's largest part is the energy to free an atom, which was checked by 24 elements' cohesive energies, without zero-point or spin–orbit terms. In r²SCAN those are a mean of 0.36 eV (6%) off, and the differences between elements 0.51 eV (25%), of which 94% have the right sign. The three thresholds meet the marks that were set beforehand, and those differences miss theirs, of 20%. Neither check has a surface of this sort, so it's unchecked.", "slab": "Cl₂H₁₄O₆₀Si₂₉, over 145 Å². The slab was cut from a glass that the learned potential PET-MAD-S 1.6 quenched from the melt, and that r²SCAN+rVV10 relaxed to zero stress. Its lower part is held, and the cut bonds there are capped with H or OH. That potential chose which silanols to condense, and annealed the top, and r²SCAN+rVV10 then chose among several forms. This is one patch of 1.5 nm² of one glass, whose sites differ from each other and from other patches'. It has strained small rings, and hollows about 5 Å deep. All that, and any count in its name, describes the surface as it was first made. A further search with nothing added, on learned potentials and then in DFT, found a rearranged form, which is the start here. Its energy against the first, in eV a cell, is -1.62 in r²SCAN+rVV10, -2.00 in RPBE and -1.62 in rev-vdW-DF2. Back bonds broken: 3 Si–O. New ones: 2 Si–O. A real surface needn't have this form. The modified layer is the lowest, in r²SCAN+rVV10 in our DFT code, of those that learned potentials proposed after 3,295 trial structures. A plasma leaves a layer that is less ordered, and often thicker. Its lattice is r²SCAN+rVV10's, from our DFT code. Its free atoms were relaxed in r²SCAN in VASP, to a largest force of 0.03 eV/Å.", "threshold_in_r²SCAN": {"eV": 18.0, "between_eV": [17.55, 18.52], "found": "as the middle of those two kicks, to within 2.7%", "the_Si_leaves_just_above_it_as": "SiO"}, "the_kicked_atoms": {"about": "In r²SCAN, before the kick. Bonds are judged by distance, up to 1.25 times the covalent radii's sum, but none is counted between a compound's cations, and only one for an H on a non-metal. Bader's charges scatter by about 0.1 e between like atoms.", "kicked_mass_Da": 28.1, "depth_of_the_Si_under_the_highest_atom_Å": 2.65, "bonds_to_the_rest_Å": {"Si–O": [1.61, 1.61, 1.62], "Si–Cl": [2.03]}, "in_the_way": "Going straight, a kicked Si would pass 1.57 Å from Cl 100. They're 2.03 Å apart at rest, and their covalent radii sum to 2.13. So it probably has to squeeze past, and the threshold may not be a measure of its bonds alone.", "Bader_charges_e": {"the_kicked_Si": 3.16, "mean_of_the_atoms_that_hold_it": {"Cl": -0.76, "O": -1.58}}, "the_slab's_gap_on_these_k_points_eV": 6.42}, "frozen_removal_energy": {"about": "The energy to take the kicked atoms far away with every atom frozen, theirs and the slab's, as single points on the r²SCAN structure. The slab and the free atoms are each neutral, and each the lowest that a few starting spins led to. The other methods start from r²SCAN's electronic states, and only rVV10 has long-range dispersion. Nothing relaxes, so it's more than a desorption energy.", "eV": {"r²SCAN": 19.8, "r²SCAN+rVV10": 19.93, "PBEsol": 19.92, "RPBE": 18.21, "HSE06": 19.8}, "the_methods": "agree that it costs energy", "spread_eV": 1.72, "spread_%_of_r²SCAN's": 8.7, "moments_in_r²SCAN_μB": {"free Si": 2, "the slab that is left": 4.0}}, "trials_in_r²SCAN": [{"kick_eV": 14.92, "outcome": "the Si turned back", "others_that_flew_clear_and_were_taken_out": ["Cl, with 0.42 eV along the normal"], "after_fs": 172, "steps_calculated": 127, "highest_rise_of_its_centre_with_any_ligands_still_near_it_Å": 1.62, "gained_by_changes_of_spin_state_eV": 0.01, "drift_of_the_total_energy_%_of_the_kick": -0.8}, {"kick_eV": 16.64, "outcome": "the Si turned back", "others_that_flew_clear_and_were_taken_out": ["Cl, with 0.47 eV along the normal"], "after_fs": 113, "steps_calculated": 86, "highest_rise_of_its_centre_with_any_ligands_still_near_it_Å": 2.2, "gained_by_changes_of_spin_state_eV": 0.03, "drift_of_the_total_energy_%_of_the_kick": 1.5}, {"kick_eV": 17.55, "outcome": "the Si turned back", "after_fs": 252, "steps_calculated": 244, "highest_rise_of_its_centre_with_any_ligands_still_near_it_Å": 3.03, "gained_by_changes_of_spin_state_eV": 0.04, "drift_of_the_total_energy_%_of_the_kick": 3.3}, {"kick_eV": 18.52, "outcome": "SiO leaves", "others_that_flew_clear_and_were_taken_out": ["Cl, with 0.43 eV along the normal"], "after_fs": 129, "steps_calculated": 110, "highest_rise_of_its_centre_with_any_ligands_still_near_it_Å": 4.02, "kinetic_energy_along_the_normal_eV": 0.92, "binding_that_remains_eV": 0.19, "spare_eV": 0.58, "gained_by_changes_of_spin_state_eV": 0.05, "drift_of_the_total_energy_%_of_the_kick": 2.0}, {"kick_eV": 19.54, "outcome": "SiO leaves", "others_that_flew_clear_and_were_taken_out": ["Cl, with 0.42 eV along the normal"], "after_fs": 117, "steps_calculated": 103, "highest_rise_of_its_centre_with_any_ligands_still_near_it_Å": 4.34, "kinetic_energy_along_the_normal_eV": 1.68, "binding_that_remains_eV": 0.2, "spare_eV": 1.38, "gained_by_changes_of_spin_state_eV": 0.06, "drift_of_the_total_energy_%_of_the_kick": 1.1}, {"kick_eV": 20.61, "outcome": "Si(OH) leaves", "others_that_flew_clear_and_were_taken_out": ["Cl, with 0.43 eV along the normal"], "after_fs": 131, "steps_calculated": 97, "highest_rise_of_its_centre_with_any_ligands_still_near_it_Å": 5.19, "kinetic_energy_along_the_normal_eV": 2.16, "binding_that_remains_eV": 1.27, "spare_eV": 0.88, "gained_by_changes_of_spin_state_eV": 0.06, "drift_of_the_total_energy_%_of_the_kick": 0.1}, {"kick_eV": 22.07, "outcome": "Si(OH) leaves", "others_that_flew_clear_and_were_taken_out": ["Cl, with 0.35 eV along the normal"], "after_fs": 108, "steps_calculated": 97, "highest_rise_of_its_centre_with_any_ligands_still_near_it_Å": 5.05, "kinetic_energy_along_the_normal_eV": 3.56, "binding_that_remains_eV": 1.69, "spare_eV": 1.81, "gained_by_changes_of_spin_state_eV": 0.07, "drift_of_the_total_energy_%_of_the_kick": 0.5}, {"kick_eV": 28.01, "outcome": "Si(OH) leaves", "after_fs": 74, "steps_calculated": 84, "highest_rise_of_its_centre_with_any_ligands_still_near_it_Å": 4.69, "kinetic_energy_along_the_normal_eV": 7.86, "binding_that_remains_eV": 0.67, "spare_eV": 7.15, "gained_by_changes_of_spin_state_eV": 0.09, "drift_of_the_total_energy_%_of_the_kick": 0.3}], "the_slowest_flight_that_left": {"about": "In r²SCAN, after the kick of 18.52 eV. The rise, the kinetic energy and the pull are along the normal, for the centre of mass of the kicked atoms with any ligands that hung on them, less any that have broken away. Their moment is that within the PAW spheres, which hold only part of it.", "columns": ["fs", "rise_Å", "kinetic_energy_eV", "the_cell's_potential_energy_eV", "pull_back_eV_per_Å", "moment_μB"], "rows": [[15.36, 0.53, 3.73, 8.97, 2.79, 0.36], [33.16, 1.03, 2.9, 11.93, 1.33, 0.64], [52.66, 1.52, 2.38, 12.89, 0.98, 0.68], [54.16, 2.22, 2.12, 13.0, 0.99, 0.0], [64.66, 2.52, 1.66, 13.45, 2.11, 0.0], [84.75, 3.02, 1.36, 14.16, 2.19, 0.0], [107.17, 3.52, 0.96, 14.29, 3.09, 0.0], [127.85, 4.0, 0.92, 14.31, 0.18, 0.0]], "hardest_pull_eV_per_Å": 6.79, "at_a_rise_of_Å": 0.26, "as_SiO_comes_clear": {"angle_from_the_normal_deg": 41, "kinetic_energy_of_its_sideways_motion_eV": 0.68, "kinetic_energy_of_its_rotation_and_vibration_eV": 0.15, "kinetic_energy_of_the_slab_eV": 1.23, "largest_move_of_an_atom_of_the_slab_Å": 1.43}}, "least_energy_of_a_particle_that_could_give_the_kick": {"about": "By the kinematics of one elastic head-on collision, from the r²SCAN threshold. They hold only for one direct hit from behind the atom, as by an electron that has crossed a thin foil, and aren't thresholds for a plasma's ions.", "an_ion_eV": {"He": 41.3, "Ne": 18.5, "Ar": 18.6, "Kr": 24.0, "Xe": 31.1}, "an_electron_keV": 194.0}, "tests_of_the_method": {"The frozen removal energy in r²SCAN on a shifted 2×2 mesh": {"eV": 19.8, "difference_eV": 0.0, "difference_%": 0.0}, "The frozen removal energy in r²SCAN with harder or semicore PAW files at 600 eV": {"eV": 19.73, "difference_eV": -0.06, "difference_%": -0.3}}, "structure": {"about": "In Å, with atoms counted from 0.", "cell": [[12.048, 0.0, 0.0], [-0.184, 12.041, 0.0], [0.0, 0.0, 25.2]], "symbols": ["O", "Si", "Si", "Si", "O", "Si", "O", "O", "O", "O", "O", "O", "O", "O", "O", "O", "Si", "Si", "Si", "Si", "Si", "O", "O", "O", "O", "O", "H", "H", "O", "O", "H", "H", "H", "H", "Si", "Si", "O", "O", "O", "O", "O", "Si", "O", "O", "O", "O", "Si", "Si", "O", "Si", "Si", "O", "O", "O", "Si", "O", "O", "Si", "O", "O", "Si", "O", "Si", "Si", "Si", "O", "Si", "O", "O", "O", "O", "O", "O", "O", "O", "O", "O", "Si", "O", "O", "Si", "Si", "O", "O", "Si", "O", "Si", "Si", "O", "O", "O", "O", "O", "O", "O", "H", "H", "H", "H", "H", "Cl", "H", "H", "Cl", "H"], "positions": [[8.161, 3.645, 3.092], [6.606, 3.958, 3.436], [6.571, 8.685, 3.449], [0.771, 0.764, 3.654], [7.192, 10.182, 3.744], [9.444, 3.98, 4.027], [5.076, 8.57, 4.086], [7.549, 7.546, 4.092], [5.941, 2.668, 4.148], [2.237, 0.405, 4.21], [6.488, 5.182, 4.481], [9.145, 0.083, 4.704], [11.695, 0.874, 4.784], [9.067, 5.368, 4.81], [3.884, 10.753, 4.875], [9.703, 2.679, 4.951], [7.654, 6.183, 4.968], [7.948, 10.878, 5.0], [10.2, 1.178, 5.301], [4.285, 9.267, 5.312], [3.326, 0.06, 5.346], [8.806, 9.659, 5.647], [2.968, 8.441, 5.835], [6.863, 11.426, 6.101], [5.329, 9.28, 6.562], [2.308, 11.819, 6.685], [5.891, 4.253, 2.189], [6.495, 8.504, 2.0], [0.771, 2.226, 2.933], [0.269, 11.59, 2.618], [10.634, 4.226, 3.212], [2.94, 4.14, 3.884], [1.397, 2.37, 2.221], [11.44, 11.547, 2.236], [2.854, 4.254, 5.334], [5.277, 2.542, 5.613], [4.442, 1.172, 5.631], [2.706, 5.832, 5.599], [4.252, 3.735, 5.97], [1.637, 3.435, 6.053], [7.497, 6.43, 6.548], [2.978, 7.023, 6.629], [6.487, 2.611, 6.656], [10.226, 1.101, 6.924], [4.459, 6.912, 7.3], [11.47, 3.335, 7.537], [1.038, 3.217, 7.552], [6.975, 11.554, 7.722], [8.839, 3.209, 7.804], [10.23, 2.38, 7.937], [7.378, 2.525, 7.981], [1.85, 6.963, 7.776], [7.693, 0.951, 8.227], [8.117, 10.449, 8.11], [2.08, 0.263, 8.164], [1.438, 1.755, 8.114], [0.835, 11.216, 8.721], [11.488, 10.438, 8.942], [5.578, 11.356, 8.511], [3.207, 12.378, 9.096], [1.43, 5.946, 8.965], [11.952, 6.329, 9.367], [4.622, 11.921, 9.722], [10.431, 0.716, 10.59], [2.119, 7.207, 11.539], [5.507, 1.116, 10.479], [11.5, 7.555, 10.353], [2.361, 6.21, 10.271], [3.034, 8.522, 11.358], [11.655, 8.984, 9.616], [1.583, 4.407, 8.509], [9.027, 0.521, 11.355], [4.371, 10.744, 10.795], [7.794, 9.971, 10.941], [10.567, 11.332, 9.92], [7.369, 2.582, 11.638], [10.391, 1.895, 9.473], [9.234, 9.615, 7.228], [10.7, 10.22, 7.527], [9.193, 8.085, 7.725], [5.199, 8.258, 7.855], [7.942, 7.078, 7.948], [6.656, 7.929, 8.449], [4.295, 8.824, 9.062], [4.365, 9.128, 10.667], [10.0, 7.213, 10.828], [8.794, 6.118, 10.668], [6.057, 2.624, 10.655], [7.535, 6.401, 11.615], [5.688, 8.512, 11.365], [4.844, 3.52, 11.213], [8.371, 6.042, 9.09], [6.569, 3.174, 9.207], [9.273, 4.62, 11.135], [0.535, 7.58, 11.579], [4.986, 4.404, 11.567], [6.875, 7.111, 11.495], [6.485, 9.121, 11.298], [7.975, 3.355, 11.588], [10.02, 4.208, 10.684], [11.916, 1.226, 11.875], [8.094, 10.827, 11.3], [7.985, 10.022, 9.99], [2.641, 6.26, 13.239], [8.416, 1.277, 11.545]], "held_atoms": [0, 1, 2, 3, 4, 5, 6, 7, 8, 9, 10, 11, 12, 13, 14, 15, 16, 17, 18, 19, 20, 21, 22, 23, 24, 25, 26, 27, 28, 29, 30, 31, 32, 33], "kicked_atoms": [63], "direction_of_the_kick": [0, 0, 1], "moves_of_over_0.2_Å_by_the_end_of_the_trial_at_18.52_eV": {"Si 49": [0.06, -0.23, 0.07], "O 53": [-0.27, -0.09, 0.0], "O 55": [0.19, 0.12, 0.01], "O 56": [-0.18, 0.13, -0.06], "Si 57": [-0.21, 0.27, 0.28], "O 58": [-0.25, 0.02, -0.11], "O 59": [-0.18, -0.11, 0.18], "O 61": [0.01, 0.35, -0.06], "Si 63": [-2.4, -1.84, 4.27], "O 69": [-0.19, 0.21, 0.35], "O 70": [-0.21, 0.16, -0.03], "O 71": [-0.63, -0.25, 3.58], "O 73": [0.03, 0.33, 0.06], "O 74": [-0.07, 0.19, 0.38], "O 75": [0.16, -0.13, -0.05], "O 76": [0.09, -0.31, 0.01], "O 78": [-0.28, 0.2, 0.29], "O 85": [0.05, -0.22, 0.15], "O 88": [-0.03, -0.2, -0.06], "O 90": [0.29, -0.09, 0.26], "O 92": [0.2, -0.08, 0.11], "O 93": [-0.19, -0.26, -0.2], "H 95": [0.27, -0.03, 0.06], "H 98": [0.18, -0.15, -0.3], "H 99": [-0.15, -0.31, -0.08], "Cl 100": [1.56, 0.67, 1.05], "H 101": [0.7, -0.43, -0.28], "H 102": [-0.3, 0.32, 0.04], "H 104": [-0.72, 0.9, 0.84]}}, "run_times": ["r²SCAN relaxation in VASP (105 atoms): 695 s on 32 vCPUs (AMD EPYC).", "single point in VASP (r²SCAN), 11 runs (101 to 105 atoms): 44 to 1,979 s each on 32 vCPUs (AMD EPYC, Intel Xeon).", "single points of a free atom or molecule in VASP, in several spin states (r²SCAN), 7 runs (1 to 3 atoms): 33 to 129 s each on 16 vCPUs (AMD EPYC, Intel Xeon).", "a leg of a r²SCAN trajectory in VASP, 35 runs (105 atoms): 946 to 5,962 s each on 32 vCPUs (AMD EPYC, Intel Xeon).", "single points in VASP (r²SCAN, r²SCAN+rVV10, PBEsol, RPBE), 2 runs (104 to 105 atoms): 90 to 707 s each on 32 vCPUs (AMD EPYC).", "single points of a free atom or molecule in VASP, in several spin states (r²SCAN, r²SCAN+rVV10, PBEsol, RPBE) (1 atoms): 51 s on 16 vCPUs (AMD EPYC).", "r²SCAN single point in VASP, with Bader's charges by critic2 (105 atoms): 88 s on 32 vCPUs (Intel Xeon).", "single points in VASP (r²SCAN, HSE06), 2 runs (104 to 105 atoms): 464 to 2,626 s each on 32 vCPUs (AMD EPYC).", "single points of a free atom or molecule in VASP, in several spin states (r²SCAN, HSE06) (1 atoms): 46 s on 16 vCPUs (AMD EPYC)."]}